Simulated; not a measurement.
{"film": "borophosphosilicate glass with three B and two P to 14 Si", "gas": "HF", "bond": "Si–O", "reaction": "Si–O + HF → Si–F + H–O", "method": "Plane-wave PAW DFT in VASP 6.6.1, at Γ, in fixed periodic cells with one molecule and no spin. The learned potential PET-MAD, with D3(BJ), proposed paths from each bond's roomiest sides, chose the bonds that DFT repeats, and chose the optimiser's steps. r²SCAN+rVV10 converged every minimum and saddle on its own forces at 400 eV, and relaxed down both sides of each saddle. Vibrations, and the energies that an outcome or a doubt quotes, are also at those settings. The other energies are single points at those structures, at 600 eV and with harder PAW datasets for most non-metals, in r²SCAN+rVV10, r²SCAN, rev-vdW-DF2 and PBE0-D3(BJ), of which the last three may prefer other structures. The top and the products were also tried as a triplet and with opposed spins, in r²SCAN+rVV10.", "cells": "The film is modelled by 5 periodic cells, with no surface, which were chosen from 12 for a low energy and a wide gap. Each was built from chosen groups, with no dangling bond, by Wooten, Winer and Weaire's bond switching on our own rough springs, at a chosen 2.18 g/cm³, so its chemistry is assumed, and a deposited film has more defects. The learned potential PET-MAD-S 1.6 then relaxed each, with or without a brief anneal, and kept whichever of 40 or more local disturbances lowered it, and r²SCAN+rVV10 relaxed it to zero stress. This record uses 3 of them, with their atoms relaxed again in VASP.", "atoms_in_a_cell": {"Si": 28, "B": 6, "P": 4, "O": 75}, "check_against_measurements": "These reactions missed our check against the literature, which is thin, and covers only H₂O and H₂ at Si–O, Ge–O, Si–Si and Si–N. With zero-point energies, r²SCAN+rVV10's lowest energies of reaction were 0.5 to 1.6 eV under four measured enthalpies, in silica, a sodium silicate and amorphous silicon, with one sign right. That mean error of 1.1 eV, or 530% of their size, misses both our first mark of 35% and the looser 0.3 eV that replaced it. Looking afterwards, we found each measured value between our lowest and typical ones, so these quickly made cells' most strained bonds are probably weaker than those that such measurements see. Only two of three measured orders were right, as H₂ came out harder to free from silicon than from its nitride. Two barriers met their mark of 25% on average, which says little: H₂'s release from silicon was 36% too high, and SiO₂'s typical barrier for H₂O matched a value that a model only extrapolates from the growth of cracks.", "known_errors": "In 14 such reactions of small molecules, all four functionals put the top too low against CCSD(T), by 0.16 to 0.23 eV on average (12 to 18%). So their agreement doesn't bound the error, and a rate may be 10³ to 10⁴ times too high at 25 °C, though tunnelling would raise the true one. Their energies of reaction were 0.03 to 0.05 eV off (4 to 8%). At 26 bonds in films, none of them a sulphide or selenide, our second DFT code agreed in r²SCAN+rVV10 to about 0.01 eV (1 to 2%). So did a 2×2×2 mesh, but for In₂O₃ and silicon's Si–Si, where it was 0.05 to 0.08 eV higher (3 to 13%). The search can miss the molecule's lowest pose near a bond, which leaves a barrier too low. The rest is by the learned potential. In a cell twice as wide, tops moved by 0.05 eV on average (3%) and products by 0.08 eV (13%), mostly down. The choice of random bonds leaves a typical value unsure by about 0.2 eV (11% of a top, and 27% of an energy of reaction), and a lowest value depends on these cells' few most strained bonds. In eight cases of silicon's compounds with no metal, a search with twice the effort moved no lowest or median top or energy of reaction by over 0.07 eV (7% of their mean size).", "definitions": "The molecule H–Y splits across one of the film's bonds M–X, to give M–Y and X–H. Here M is Si, X is O, and Y is the molecule's F. Energies over the free gas include the strain of making room in a cell of fixed volume, which a surface would spare, and which can outweigh the bonds' own energies in a dense film or for a large molecule. The molecule reacts alone, inside the film. A second molecule, a surface, a charge or a radical can lower the barrier greatly. Other reactions, as where H goes to an atom that isn't bonded to M, weren't searched, and may be easier or end lower. These products too may lie lower once they have moved further apart. The top is the path's highest saddle, and the barrier counts from the lowest minimum found before it, which is usually the intact molecule near the bond or bound to M. Its way through the film to that minimum isn't included, and may be the slower step. The potential also proposed other forms of the molecule and of the products near the path's two ends, and the ways between those and the path weren't followed. The energy of reaction is that of the products' lowest form found. Where the film relaxed lower once the gas was taken away, energies count from that. Rates are for one bond, by harmonic transition-state theory, with no tunnelling or back reaction. Only the molecule, M, X and X's own H vibrate, none more softly than 60 cm⁻¹. A prefactor goes with the barrier as given, and so holds the zero-point term. The rate at 1 bar is the rate once there times the chance that a molecule is there, in equilibrium with an ideal gas, and free energies have each gas at 1 bar. The film needn't last at these temperatures.", "search": "The cells have 336 such bonds. The potential searched 24 at random, and 24 more whose tops or products were their cell's lowest in a quicker look at the rest. At the random ones it found a saddle at 24. Those counts aren't DFT's.", "summary_eV": {"the lowest top over the free gas": {"r²SCAN+rVV10": 0.47, "r²SCAN": 0.63, "rev-vdW-DF2": 0.62, "PBE0-D3(BJ)": 0.65}, "the barrier at the bond with the lowest top": {"r²SCAN+rVV10": 0.89, "r²SCAN": 0.89, "rev-vdW-DF2": 0.86, "PBE0-D3(BJ)": 0.91}, "the lowest energy of reaction": {"r²SCAN+rVV10": -0.76, "r²SCAN": -0.62, "rev-vdW-DF2": -0.63, "PBE0-D3(BJ)": -0.6}, "a typical top over the free gas": {"r²SCAN+rVV10": 0.91, "r²SCAN": 1.07, "rev-vdW-DF2": 1.0, "PBE0-D3(BJ)": 1.07, "note": "It's over 3 bonds."}, "a typical barrier": {"r²SCAN+rVV10": 1.27, "r²SCAN": 1.28, "rev-vdW-DF2": 1.23, "PBE0-D3(BJ)": 1.31, "note": "It's over 3 bonds."}, "a typical energy of reaction": {"r²SCAN+rVV10": -0.09, "r²SCAN": 0.08, "rev-vdW-DF2": 0.04, "PBE0-D3(BJ)": 0.09, "note": "It's over 3 bonds."}}, "methods_agree_on": {"the sign of the lowest energy of reaction": true, "the sign of a typical energy of reaction": false, "the order of the bonds' tops": true, "the order of their energies of reaction": true}, "bonds": [{"cell": 2, "atoms_M_and_X": [10, 65], "chosen_for": "being typical", "outcome": "The path has 2 saddles. With the rest of the film held, the reacting atoms have no unstable vibration at the top, so their softest stands in for it, and any rate is rougher. The products' lowest form is 0.74 eV under the path's own end.", "over_the_free_gas_and_the_bare_film_eV": {"before the top": {"r²SCAN+rVV10": -0.31, "r²SCAN": -0.15, "rev-vdW-DF2": -0.16, "PBE0-D3(BJ)": -0.17}, "top": {"r²SCAN+rVV10": 0.84, "r²SCAN": 1.0, "rev-vdW-DF2": 0.92, "PBE0-D3(BJ)": 0.98}, "products": {"r²SCAN+rVV10": -0.2, "r²SCAN": -0.03, "rev-vdW-DF2": -0.06, "PBE0-D3(BJ)": -0.03}}, "barrier_eV": {"r²SCAN+rVV10": 1.14, "r²SCAN": 1.15, "rev-vdW-DF2": 1.08, "PBE0-D3(BJ)": 1.16}, "r²SCAN+rVV10": {"zero-point_energies_to_add_eV": {"before the top": 0.07, "top": 0.09, "products": 0.09}, "each_step's_start,_saddle_and_end_over_the_path's_start,_at_the_search's_settings,_eV": [[0.0, 1.13, 1.04], [1.04, 1.15, 0.93]], "bare_film": {"M's_neighbours_Å": "O 1.60, O 1.61, O 1.62, O 1.62", "X's_neighbours_Å": "Si 1.61, Si 1.61", "angles_at_X_from_M_degrees": [137], "distances_Å": {"M–X": 1.61}, "Bader_charges": {"M": 3.27, "X": -1.63}, "gap_at_Γ_eV": {"r²SCAN+rVV10": 5.71, "PBE0-D3(BJ)": 7.73}}, "before the top": {"distances_Å": {"M–X": 1.64, "M–Y": 3.29, "Y–H": 0.95, "X–H": 1.68}, "Bader_charges": {"M": 3.27, "X": -1.62, "Y": -0.79, "H": 0.76}, "Y's_neighbours_Å": "H 0.95", "gap_at_Γ_eV": {"r²SCAN+rVV10": 5.72, "PBE0-D3(BJ)": 7.75}}, "top": {"distances_Å": {"M–X": 2.0, "M–Y": 1.66, "Y–H": 2.01, "X–H": 0.97}, "Bader_charges": {"M": 3.27, "X": -1.47, "Y": -0.86, "H": 0.66}, "gap_at_Γ_eV": {"r²SCAN+rVV10": 5.68, "PBE0-D3(BJ)": 7.7}}, "products": {"distances_Å": {"M–X": 3.33, "M–Y": 1.58, "Y–H": 3.5, "X–H": 0.97}, "Bader_charges": {"M": 3.27, "X": -1.45, "Y": -0.85, "H": 0.65}, "Y's_neighbours_Å": "Si 1.58", "gap_at_Γ_eV": {"r²SCAN+rVV10": 5.76, "PBE0-D3(BJ)": 7.78}}, "atoms_about_M_at_the_top_Å": "Si(M) 0.00 0.00 0.00; O 0.45 -0.57 1.46; O -1.17 -0.94 -0.69; F(Y) 1.14 -0.65 -1.02; O -1.02 1.30 0.27; O(X) 1.42 1.41 -0.11; H(H) 2.22 0.86 -0.24; Si -1.03 -2.40 -1.34; Si -2.54 1.30 0.82; O -0.02 -3.27 -0.44; Si 1.50 2.82 -0.99; O 0.16 3.05 -1.77; O 2.73 2.72 -2.03; O 1.86 3.97 0.08", "rates": {"25 °C": {"log10_prefactor_per_s": 11.6, "log10_rate_once_there_per_s": -7.7, "log10_rate_at_1_bar_per_s": -10.1, "its_range_over_the_methods": [-12.9, -10.1], "free_energy_of_reaction_eV": 0.29}, "400 °C": {"log10_prefactor_per_s": 11.7, "log10_rate_once_there_per_s": 3.2, "log10_rate_at_1_bar_per_s": -1.6, "its_range_over_the_methods": [-2.8, -1.6], "free_energy_of_reaction_eV": 0.82}, "900 °C": {"log10_prefactor_per_s": 11.8, "log10_rate_once_there_per_s": 6.8, "log10_rate_at_1_bar_per_s": 1.4, "its_range_over_the_methods": [0.7, 1.4], "free_energy_of_reaction_eV": 1.49}}}}, {"cell": 2, "atoms_M_and_X": [10, 104], "chosen_for": "being typical", "outcome": "The path has 2 saddles.", "over_the_free_gas_and_the_bare_film_eV": {"before the top": {"r²SCAN+rVV10": -0.32, "r²SCAN": -0.17, "rev-vdW-DF2": -0.17, "PBE0-D3(BJ)": -0.17}, "top": {"r²SCAN+rVV10": 0.94, "r²SCAN": 1.09, "rev-vdW-DF2": 1.03, "PBE0-D3(BJ)": 1.09}, "products": {"r²SCAN+rVV10": -0.09, "r²SCAN": 0.09, "rev-vdW-DF2": -0.02, "PBE0-D3(BJ)": 0.13}}, "barrier_eV": {"r²SCAN+rVV10": 1.26, "r²SCAN": 1.25, "rev-vdW-DF2": 1.2, "PBE0-D3(BJ)": 1.26}, "r²SCAN+rVV10": {"zero-point_energies_to_add_eV": {"before the top": 0.08, "top": 0.02, "products": 0.1}, "top's_imaginary_wavenumber_with_the_rest_of_the_film_held_per_cm": 238, "each_step's_start,_saddle_and_end_over_the_path's_start,_at_the_search's_settings,_eV": [[0.0, 1.22, 1.15], [1.15, 1.16, 0.27]], "bare_film": {"M's_neighbours_Å": "O 1.60, O 1.61, O 1.62, O 1.62", "X's_neighbours_Å": "Si 1.61, Si 1.62", "angles_at_X_from_M_degrees": [143], "distances_Å": {"M–X": 1.62}, "Bader_charges": {"M": 3.27, "X": -1.63}, "gap_at_Γ_eV": {"r²SCAN+rVV10": 5.71, "PBE0-D3(BJ)": 7.73}}, "before the top": {"distances_Å": {"M–X": 1.61, "M–Y": 2.89, "Y–H": 0.95, "X–H": 2.97}, "Bader_charges": {"M": 3.28, "X": -1.63, "Y": -0.79, "H": 0.76}, "Y's_neighbours_Å": "H 0.95", "gap_at_Γ_eV": {"r²SCAN+rVV10": 5.78, "PBE0-D3(BJ)": 7.8}}, "top": {"distances_Å": {"M–X": 1.79, "M–Y": 1.88, "Y–H": 1.33, "X–H": 1.08}, "Bader_charges": {"M": 3.28, "X": -1.56, "Y": -0.81, "H": 0.69}, "gap_at_Γ_eV": {"r²SCAN+rVV10": 5.7, "PBE0-D3(BJ)": 7.73}}, "products": {"distances_Å": {"M–X": 3.51, "M–Y": 1.59, "Y–H": 2.41, "X–H": 0.96}, "Bader_charges": {"M": 3.27, "X": -1.47, "Y": -0.86, "H": 0.66}, "Y's_neighbours_Å": "Si 1.59", "gap_at_Γ_eV": {"r²SCAN+rVV10": 5.67, "PBE0-D3(BJ)": 7.69}}, "atoms_about_M_at_the_top_Å": "Si(M) 0.00 0.00 0.00; O 1.02 1.01 -0.74; O -0.96 -0.97 -0.86; O -1.15 1.10 0.52; O(X) 0.38 -0.61 1.63; F(Y) 1.38 -1.27 -0.17; H(H) 1.10 -1.25 1.13; Si 0.59 -0.18 3.23; O -0.23 -3.49 -0.43; O -0.63 0.77 3.63; O 2.04 0.51 3.32; O 0.62 -1.54 4.06", "rates": {"25 °C": {"log10_prefactor_per_s": 13.0, "log10_rate_once_there_per_s": -8.2, "log10_rate_at_1_bar_per_s": -10.6, "its_range_over_the_methods": [-13.2, -10.6], "free_energy_of_reaction_eV": 0.42}, "400 °C": {"log10_prefactor_per_s": 12.4, "log10_rate_once_there_per_s": 3.0, "log10_rate_at_1_bar_per_s": -1.9, "its_range_over_the_methods": [-3.0, -1.9], "free_energy_of_reaction_eV": 0.97}, "900 °C": {"log10_prefactor_per_s": 12.2, "log10_rate_once_there_per_s": 6.8, "log10_rate_at_1_bar_per_s": 1.2, "its_range_over_the_methods": [0.6, 1.2], "free_energy_of_reaction_eV": 1.68}}}}, {"cell": 2, "atoms_M_and_X": [19, 68], "chosen_for": "a low top", "outcome": "The path has 2 saddles.", "over_the_free_gas_and_the_bare_film_eV": {"before the top": {"r²SCAN+rVV10": -0.32, "r²SCAN": -0.16, "rev-vdW-DF2": -0.18, "PBE0-D3(BJ)": -0.17}, "top": {"r²SCAN+rVV10": 0.48, "r²SCAN": 0.64, "rev-vdW-DF2": 0.58, "PBE0-D3(BJ)": 0.68}, "products": {"r²SCAN+rVV10": -0.36, "r²SCAN": -0.23, "rev-vdW-DF2": -0.23, "PBE0-D3(BJ)": -0.25}}, "barrier_eV": {"r²SCAN+rVV10": 0.8, "r²SCAN": 0.81, "rev-vdW-DF2": 0.75, "PBE0-D3(BJ)": 0.85}, "r²SCAN+rVV10": {"zero-point_energies_to_add_eV": {"before the top": 0.07, "top": -0.01, "products": 0.1}, "top's_imaginary_wavenumber_with_the_rest_of_the_film_held_per_cm": 511, "each_step's_start,_saddle_and_end_over_the_path's_start,_at_the_search's_settings,_eV": [[0.0, 0.75, 0.29], [0.29, 0.32, 0.01]], "bare_film": {"M's_neighbours_Å": "O 1.61, O 1.61, O 1.61, O 1.63", "X's_neighbours_Å": "Si 1.63, Si 1.63", "angles_at_X_from_M_degrees": [126], "distances_Å": {"M–X": 1.63}, "Bader_charges": {"M": 3.27, "X": -1.62}, "gap_at_Γ_eV": {"r²SCAN+rVV10": 5.71, "PBE0-D3(BJ)": 7.73}}, "before the top": {"distances_Å": {"M–X": 1.66, "M–Y": 3.21, "Y–H": 0.95, "X–H": 1.81}, "Bader_charges": {"M": 3.27, "X": -1.62, "Y": -0.79, "H": 0.76}, "Y's_neighbours_Å": "H 0.95", "gap_at_Γ_eV": {"r²SCAN+rVV10": 5.79, "PBE0-D3(BJ)": 7.81}}, "top": {"distances_Å": {"M–X": 1.77, "M–Y": 2.01, "Y–H": 1.23, "X–H": 1.14}, "Bader_charges": {"M": 3.27, "X": -1.56, "Y": -0.8, "H": 0.7}, "gap_at_Γ_eV": {"r²SCAN+rVV10": 5.81, "PBE0-D3(BJ)": 7.83}}, "products": {"distances_Å": {"M–X": 3.42, "M–Y": 1.59, "Y–H": 2.2, "X–H": 0.97}, "Bader_charges": {"M": 3.27, "X": -1.47, "Y": -0.86, "H": 0.68}, "Y's_neighbours_Å": "Si 1.59", "gap_at_Γ_eV": {"r²SCAN+rVV10": 5.67, "PBE0-D3(BJ)": 7.7}}, "atoms_about_M_at_the_top_Å": "Si(M) 0.00 0.00 0.00; O 0.72 -0.74 -1.24; O -1.33 0.90 -0.24; O -0.69 -1.25 0.82; O(X) 1.16 0.39 1.28; F(Y) 1.01 1.68 -0.45; H(H) 1.47 1.26 0.61; B -1.90 -1.75 1.16; Si -1.86 2.12 -1.15; Si 1.94 -0.69 2.30; O 2.43 -1.88 1.35; O 0.85 -1.05 3.40; O 3.71 0.33 -0.54; P 3.96 1.77 -0.63; O 3.27 0.00 2.95; O 3.55 2.59 0.62; O 3.24 2.49 -1.81", "rates": {"25 °C": {"log10_prefactor_per_s": 13.6, "log10_rate_once_there_per_s": 0.1, "log10_rate_at_1_bar_per_s": -2.3, "its_range_over_the_methods": [-5.8, -2.3], "free_energy_of_reaction_eV": 0.15}, "400 °C": {"log10_prefactor_per_s": 12.8, "log10_rate_once_there_per_s": 6.8, "log10_rate_at_1_bar_per_s": 1.9, "its_range_over_the_methods": [0.4, 1.9], "free_energy_of_reaction_eV": 0.7}, "900 °C": {"log10_prefactor_per_s": 12.5, "log10_rate_once_there_per_s": 9.1, "log10_rate_at_1_bar_per_s": 3.5, "its_range_over_the_methods": [2.6, 3.5], "free_energy_of_reaction_eV": 1.4}}}}, {"cell": 2, "atoms_M_and_X": [27, 67], "chosen_for": "low products", "outcome": "The path has one saddle. The products' lowest form is 0.49 eV under the path's own end.", "over_the_free_gas_and_the_bare_film_eV": {"before the top": {"r²SCAN+rVV10": -0.34, "r²SCAN": -0.17, "rev-vdW-DF2": -0.18, "PBE0-D3(BJ)": -0.18}, "top": {"r²SCAN+rVV10": 1.09, "r²SCAN": 1.26, "rev-vdW-DF2": 1.13, "PBE0-D3(BJ)": 1.29}, "products": {"r²SCAN+rVV10": -0.76, "r²SCAN": -0.62, "rev-vdW-DF2": -0.63, "PBE0-D3(BJ)": -0.6}}, "barrier_eV": {"r²SCAN+rVV10": 1.43, "r²SCAN": 1.44, "rev-vdW-DF2": 1.31, "PBE0-D3(BJ)": 1.46}, "r²SCAN+rVV10": {"zero-point_energies_to_add_eV": {"before the top": 0.08, "top": -0.01, "products": 0.11}, "top's_imaginary_wavenumber_with_the_rest_of_the_film_held_per_cm": 460, "bare_film": {"M's_neighbours_Å": "O 1.61, O 1.62, O 1.62, O 1.63", "X's_neighbours_Å": "B 1.38, Si 1.61", "angles_at_X_from_M_degrees": [130], "distances_Å": {"M–X": 1.61}, "Bader_charges": {"M": 3.26, "X": -1.63}, "gap_at_Γ_eV": {"r²SCAN+rVV10": 5.71, "PBE0-D3(BJ)": 7.73}}, "before the top": {"distances_Å": {"M–X": 1.63, "M–Y": 3.43, "Y–H": 0.95, "X–H": 1.67}, "Bader_charges": {"M": 3.25, "X": -1.62, "Y": -0.8, "H": 0.76}, "Y's_neighbours_Å": "H 0.95", "gap_at_Γ_eV": {"r²SCAN+rVV10": 5.74, "PBE0-D3(BJ)": 7.76}}, "top": {"distances_Å": {"M–X": 1.76, "M–Y": 1.94, "Y–H": 1.18, "X–H": 1.17}, "Bader_charges": {"M": 3.27, "X": -1.57, "Y": -0.79, "H": 0.69}, "gap_at_Γ_eV": {"r²SCAN+rVV10": 5.67, "PBE0-D3(BJ)": 7.69}}, "products": {"distances_Å": {"M–X": 5.2, "M–Y": 1.58, "Y–H": 4.38, "X–H": 0.97}, "Bader_charges": {"M": 3.26, "X": -1.44, "Y": -0.85, "H": 0.64}, "Y's_neighbours_Å": "Si 1.58", "gap_at_Γ_eV": {"r²SCAN+rVV10": 5.64, "PBE0-D3(BJ)": 7.67}}, "atoms_about_M_at_the_top_Å": "Si(M) 0.00 0.00 0.00; O -0.34 1.24 1.00; O -0.55 0.23 -1.52; O 1.65 0.21 -0.04; O(X) 0.11 -1.75 0.06; F(Y) -1.54 -0.73 0.91; H(H) -0.91 -1.69 0.63; Si 0.21 0.73 -2.86; B 1.02 -2.81 -0.09; Si 2.60 1.00 -1.10; Si 0.24 2.71 1.25; O -3.39 0.72 -0.61; O 1.59 -3.02 -1.29; O -3.12 -1.77 -0.83; O 1.23 -3.56 1.02; Si 0.64 -3.28 2.54; O -0.98 -3.39 2.54; O -2.48 -3.99 0.50", "rates": {"25 °C": {"log10_prefactor_per_s": 13.8, "log10_rate_once_there_per_s": -10.4, "log10_rate_at_1_bar_per_s": -12.6, "its_range_over_the_methods": [-16.0, -12.6], "free_energy_of_reaction_eV": -0.25}, "400 °C": {"log10_prefactor_per_s": 13.0, "log10_rate_once_there_per_s": 2.3, "log10_rate_at_1_bar_per_s": -2.7, "its_range_over_the_methods": [-4.2, -2.7], "free_energy_of_reaction_eV": 0.3}, "900 °C": {"log10_prefactor_per_s": 12.7, "log10_rate_once_there_per_s": 6.6, "log10_rate_at_1_bar_per_s": 0.9, "its_range_over_the_methods": [0.0, 0.9], "free_energy_of_reaction_eV": 1.0}}}}, {"cell": 3, "atoms_M_and_X": [17, 105], "chosen_for": "being typical", "outcome": "The path has one saddle. The barrier counts from another minimum of the molecule's, which lies 0.09 eV under the path's start.", "over_the_free_gas_and_the_bare_film_eV": {"before the top": {"r²SCAN+rVV10": -0.45, "r²SCAN": -0.31, "rev-vdW-DF2": -0.38, "PBE0-D3(BJ)": -0.36}, "top": {"r²SCAN+rVV10": 0.97, "r²SCAN": 1.13, "rev-vdW-DF2": 1.04, "PBE0-D3(BJ)": 1.14}, "products": {"r²SCAN+rVV10": 0.02, "r²SCAN": 0.18, "rev-vdW-DF2": 0.2, "PBE0-D3(BJ)": 0.18}}, "barrier_eV": {"r²SCAN+rVV10": 1.42, "r²SCAN": 1.44, "rev-vdW-DF2": 1.42, "PBE0-D3(BJ)": 1.51}, "r²SCAN+rVV10": {"zero-point_energies_to_add_eV": {"before the top": 0.07, "top": 0.02, "products": 0.09}, "top's_imaginary_wavenumber_with_the_rest_of_the_film_held_per_cm": 347, "bare_film": {"M's_neighbours_Å": "O 1.61, O 1.61, O 1.61, O 1.61", "X's_neighbours_Å": "Si 1.60, Si 1.61", "angles_at_X_from_M_degrees": [150], "distances_Å": {"M–X": 1.61}, "Bader_charges": {"M": 3.27, "X": -1.63}, "gap_at_Γ_eV": {"r²SCAN+rVV10": 5.61, "PBE0-D3(BJ)": 7.63}}, "before the top": {"distances_Å": {"M–X": 1.61, "M–Y": 3.72, "Y–H": 0.95, "X–H": 2.71}, "Bader_charges": {"M": 3.27, "X": -1.63, "Y": -0.79, "H": 0.75}, "Y's_neighbours_Å": "H 0.95", "gap_at_Γ_eV": {"r²SCAN+rVV10": 5.68, "PBE0-D3(BJ)": 7.71}}, "top": {"distances_Å": {"M–X": 1.77, "M–Y": 1.93, "Y–H": 1.3, "X–H": 1.1}, "Bader_charges": {"M": 3.28, "X": -1.55, "Y": -0.81, "H": 0.69}, "gap_at_Γ_eV": {"r²SCAN+rVV10": 5.66, "PBE0-D3(BJ)": 7.69}}, "products": {"distances_Å": {"M–X": 2.92, "M–Y": 1.58, "Y–H": 3.21, "X–H": 0.96}, "Bader_charges": {"M": 3.28, "X": -1.45, "Y": -0.85, "H": 0.66}, "Y's_neighbours_Å": "Si 1.58", "gap_at_Γ_eV": {"r²SCAN+rVV10": 5.62, "PBE0-D3(BJ)": 7.64}}, "atoms_about_M_at_the_top_Å": "Si(M) 0.00 0.00 0.00; O 0.41 1.47 -0.50; O -1.45 -0.61 -0.35; O -0.16 0.31 1.63; O(X) 1.22 -1.26 0.27; F(Y) 0.59 -0.65 -1.72; H(H) 1.22 -1.35 -0.82; Si 2.73 -1.28 0.97; O 3.30 0.21 0.66; O -0.81 1.13 -3.48; O 2.62 -1.55 2.54; O -1.61 -1.46 -3.45; O 3.55 -0.60 -2.24; O 3.51 -2.43 0.22; Si -0.90 -0.27 -4.27", "rates": {"25 °C": {"log10_prefactor_per_s": 12.6, "log10_rate_once_there_per_s": -11.4, "log10_rate_at_1_bar_per_s": -11.6, "its_range_over_the_methods": [-14.1, -11.6], "free_energy_of_reaction_eV": 0.53}, "400 °C": {"log10_prefactor_per_s": 11.9, "log10_rate_once_there_per_s": 1.3, "log10_rate_at_1_bar_per_s": -2.1, "its_range_over_the_methods": [-3.4, -2.1], "free_energy_of_reaction_eV": 1.07}, "900 °C": {"log10_prefactor_per_s": 11.7, "log10_rate_once_there_per_s": 5.6, "log10_rate_at_1_bar_per_s": 1.1, "its_range_over_the_methods": [0.3, 1.1], "free_energy_of_reaction_eV": 1.77}}}}, {"cell": 3, "atoms_M_and_X": [27, 95], "chosen_for": "a low top", "outcome": "The path has 2 saddles.", "over_the_free_gas_and_the_bare_film_eV": {"before the top": {"r²SCAN+rVV10": -0.41, "r²SCAN": -0.25, "rev-vdW-DF2": -0.23, "PBE0-D3(BJ)": -0.26}, "top": {"r²SCAN+rVV10": 0.47, "r²SCAN": 0.63, "rev-vdW-DF2": 0.62, "PBE0-D3(BJ)": 0.65}, "products": {"r²SCAN+rVV10": -0.36, "r²SCAN": -0.19, "rev-vdW-DF2": -0.2, "PBE0-D3(BJ)": -0.18}}, "barrier_eV": {"r²SCAN+rVV10": 0.89, "r²SCAN": 0.89, "rev-vdW-DF2": 0.86, "PBE0-D3(BJ)": 0.91}, "r²SCAN+rVV10": {"zero-point_energies_to_add_eV": {"before the top": 0.09, "top": -0.03, "products": 0.11}, "top's_imaginary_wavenumber_with_the_rest_of_the_film_held_per_cm": 859, "each_step's_start,_saddle_and_end_over_the_path's_start,_at_the_search's_settings,_eV": [[0.0, 0.84, 0.01], [0.0, 0.09, 0.08]], "bare_film": {"M's_neighbours_Å": "O 1.60, O 1.62, O 1.62, O 1.63", "X's_neighbours_Å": "Si 1.60, Si 1.62", "angles_at_X_from_M_degrees": [138], "distances_Å": {"M–X": 1.6}, "Bader_charges": {"M": 3.26, "X": -1.63}, "gap_at_Γ_eV": {"r²SCAN+rVV10": 5.61, "PBE0-D3(BJ)": 7.63}}, "before the top": {"distances_Å": {"M–X": 1.6, "M–Y": 3.19, "Y–H": 0.98, "X–H": 2.31}, "Bader_charges": {"M": 3.26, "X": -1.63, "Y": -0.8, "H": 0.75}, "Y's_neighbours_Å": "H 0.98", "gap_at_Γ_eV": {"r²SCAN+rVV10": 5.62, "PBE0-D3(BJ)": 7.64}}, "top": {"distances_Å": {"M–X": 1.7, "M–Y": 1.93, "Y–H": 1.21, "X–H": 1.22}, "Bader_charges": {"M": 3.28, "X": -1.58, "Y": -0.8, "H": 0.7}, "gap_at_Γ_eV": {"r²SCAN+rVV10": 5.65, "PBE0-D3(BJ)": 7.68}}, "products": {"distances_Å": {"M–X": 2.53, "M–Y": 1.59, "Y–H": 2.26, "X–H": 0.99}, "Bader_charges": {"M": 3.26, "X": -1.49, "Y": -0.85, "H": 0.69}, "Y's_neighbours_Å": "Si 1.59", "gap_at_Γ_eV": {"r²SCAN+rVV10": 5.6, "PBE0-D3(BJ)": 7.62}}, "atoms_about_M_at_the_top_Å": "Si(M) 0.00 0.00 0.00; O -0.49 -0.25 1.52; O 1.58 0.12 -0.35; O -0.42 1.59 -0.25; O(X) -1.07 -0.74 -1.10; F(Y) 0.36 -1.90 0.01; H(H) -0.50 -1.78 -0.83; Si -1.14 0.69 2.64; Si -2.37 -0.43 -2.09; O -3.04 0.92 -1.58; B 2.73 -2.18 1.52; O -0.38 -3.16 -2.14; O -1.76 -0.33 -3.57; O -3.37 -1.67 -1.95; O 2.05 -3.34 1.69; P 0.92 -3.83 -2.01; O 1.24 -4.34 -0.60", "rates": {"25 °C": {"log10_prefactor_per_s": 14.4, "log10_rate_once_there_per_s": -0.5, "log10_rate_at_1_bar_per_s": -2.0, "its_range_over_the_methods": [-5.0, -2.0], "free_energy_of_reaction_eV": 0.17}, "400 °C": {"log10_prefactor_per_s": 13.5, "log10_rate_once_there_per_s": 6.9, "log10_rate_at_1_bar_per_s": 2.0, "its_range_over_the_methods": [0.7, 2.0], "free_energy_of_reaction_eV": 0.74}, "900 °C": {"log10_prefactor_per_s": 13.2, "log10_rate_once_there_per_s": 9.4, "log10_rate_at_1_bar_per_s": 3.5, "its_range_over_the_methods": [2.8, 3.5], "free_energy_of_reaction_eV": 1.49}}}}], "run_times": ["r²SCAN+rVV10 relaxation of the film alone, in VASP, 3 runs (113 atoms): 338 to 734 s each on 16 vCPUs (AMD EPYC, Intel Xeon).", "a search for the reaction's paths with the learned potential PET-MAD and D3(BJ), 3 runs (115 atoms): 4,984 to 5,762 s each on 8 vCPUs (AMD EPYC).", "r²SCAN+rVV10 search for the saddle and its two sides, in VASP, with the learned potential PET-MAD choosing the steps, 6 runs (115 atoms): 1,977 to 3,760 s each on 16 vCPUs (AMD EPYC, Intel Xeon).", "r²SCAN+rVV10 relaxation of the products, in VASP, with the learned potential PET-MAD choosing the steps, 6 runs (115 atoms): 176 to 566 s each on 16 vCPUs (AMD EPYC, Intel Xeon).", "single points in r²SCAN+rVV10, then rev-vdW-DF2, then r²SCAN, then PBE0-D3(BJ), in VASP, 21 runs (2 to 115 atoms): 238 to 2,674 s each on 16 vCPUs (AMD EPYC, Intel Xeon).", "r²SCAN+rVV10 vibrations of the reacting atoms, by finite differences, in VASP, 24 runs (113 to 115 atoms): 525 to 2,557 s each on 16 vCPUs (AMD EPYC, Intel Xeon).", "r²SCAN+rVV10 single points with no spin, opposed spins and as a triplet, in VASP, 12 runs (115 atoms): 822 to 4,842 s each on 16 vCPUs (AMD EPYC, Intel Xeon).", "r²SCAN+rVV10 relaxation of the film once the gas is taken out, in VASP, with the learned potential PET-MAD choosing the steps, 6 runs (113 atoms): 185 to 748 s each on 16 vCPUs (AMD EPYC).", "r²SCAN+rVV10 relaxation and vibrations of the free gas, in VASP (2 atoms): 341 s on 16 vCPUs (Intel Xeon)."]}